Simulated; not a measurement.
{"formula": "Cu2GaTe2S", "space_group": "Cc", "property": "electric field gradients and quadrupole couplings", "method": {"name": "r²SCAN", "program": "dft", "known_error": "In our tests on 74 crystals, 83 quadrupole couplings of various elements lay typically 10% from the measured ones, and within 25% four times in five, though small ones can be far off."}, "notes": ["The gradients are for atoms at rest. Vzz is the tensor's principal value of largest size. A coupling is the size of eQVzz/h, for the isotope's tabulated quadrupole moment Q (Stone, IAEA, INDC(NDS)-0833, 2021). A site's number counts its element's sites in the structure's order.", "Spin–orbit coupling is left out, which can move the gradients at and beside Te. In our tests it moved some heavy elements' by next to nothing, and Bi's in Bi₂Se₃ by over half."], "caution": "Some of these results are doubtful; see the notes after them.", "structure": {"cell": {"a": 7.045, "b": 12.13, "c": 7.058, "beta": 111.43}, "sites": [["Cu", "4a", 0, 0.0654, 0], ["Cu", "4a", 0.0196, 0.2287, 0.5406], ["Ga", "4a", 0.0599, 0.413, 0.0428], ["Te", "4a", 0.3948, 0.0883, 0.1423], ["Te", "4a", 0.4024, 0.2606, 0.6535], ["S", "4a", 0.4074, 0.4214, 0.1564]], "relaxed_in": "r²SCAN", "starting_structure": "a calculated one from the Open Quantum Materials Database"}, "values": {"sites": {"Cu1": {"Vzz_1e21_V_per_m2": 2.59, "asymmetry": 0.97, "isotope": "63Cu", "quadrupole_coupling_size_MHz": 13.8, "highest_NQR_line_MHz": 7.89}, "Cu2": {"Vzz_1e21_V_per_m2": -3.42, "asymmetry": 0.54, "Vzz_axis": "at 13° to its shortest bond (to S)", "isotope": "63Cu", "quadrupole_coupling_size_MHz": 18.2, "highest_NQR_line_MHz": 9.53}, "Ga": {"Vzz_1e21_V_per_m2": -2.95, "asymmetry": 0.5, "isotope": "69Ga", "quadrupole_coupling_size_MHz": 12.2, "highest_NQR_line_MHz": 6.35}, "Te1": {"Vzz_1e21_V_per_m2": -21.7, "asymmetry": 0.61}, "Te2": {"Vzz_1e21_V_per_m2": -17.2, "asymmetry": 0.71}, "S": {"Vzz_1e21_V_per_m2": 5.83, "asymmetry": 0.15, "isotope": "33S", "quadrupole_coupling_size_MHz": 9.78, "highest_NQR_line_MHz": 4.91}}}, "ground_state": {"method": "r²SCAN", "program": "dft", "energy_above_hull_meV_per_atom": 33, "magnetic_order": "none"}, "notes_on_the_results": {"notes": ["At Cu1, a coarser mesh of k-points changes the gradient by 5%.", "By Löwdin's projections, Cu1's d orbitals hold 9.74 electrons, and dxy + dx²−y² − (dxz + dyz)/2 − dz² is 0.00, with z along the axis of Vzz; Cu2's d orbitals hold 9.74 electrons, and dxy + dx²−y² − (dxz + dyz)/2 − dz² is 0.00, with z along the axis of Vzz. These counts move charge from anions to cations, so they compare only between sites with like neighbours, and to about 0.03 electron. A positive imbalance makes Vzz more positive, but uneven p orbitals, which aren't counted, often outweigh it.", "At Ga, Te1, Te2 and S, a coarser mesh of k-points may change the gradient by up to a quarter, or by 0.04 × 10²¹ V/m² where it is small.", "Where the asymmetry is near 1, Vzz's sign and axis say little."]}, "run_times": {"this_property": ["r²SCAN single point with electric field gradients, 2 runs (12 atoms): 28 s (7×7×7 k-mesh) and 51 s (9×9×9 k-mesh) on 16 vCPUs (AMD EPYC).", "r²SCAN single point (12 atoms, 7×7×7 k-mesh): 41 s on 16 vCPUs (AMD EPYC).", "Together these used 32 vCPU-minutes."]}}